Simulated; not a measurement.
{"compound": "CuTi2(OiPr)9Cl", "formula": "C27H63ClCuO9Ti2", "g_per_mol": 726.5, "ligands_with_charges_guessed_from_their_bond_lengths": {"OiPr": "CC(C)[O-], bound 4 by 1 O, 3 by 1 O to 2 metal atoms, 2 by 1 O to 3 metal atoms", "Cl": "[Cl-], bound by 1 Cl"}, "crystal": "The start is a measured structure (at 293 K, Michael Veith et al., 1997, doi:10.1021/ic9613218; COD 4323455). As it's used here, it's in P-1 and is made of molecules, with 2 C27H63ClCuO9Ti2 in a primitive cell.", "method": "Plane-wave PAW DFT in VASP 6.6.1, at 520 eV, without spin–orbit coupling. rev-vdW-DF2 relaxed the crystal, with its cell and in its starting symmetry unless a mode at Γ proved clearly unstable, and the free molecule. r²SCAN-D4, r²SCAN+rVV10 and, in all but the dearest crystals, PBE0-D4 are single points on those structures. The compound is taken to stay this crystal and to evaporate whole: melting, other crystal forms, the loss of a ligand and decomposition weren't calculated, so a value doesn't show that it can be sublimed. Each molecule is in a cube that keeps it over 9 Å from its images, with a dipole correction. The crystal's k-mesh is 2×2×1 for its energies, in a primitive cell of 9.7×10.1×21.5 Å, and repeats over at least 10.5 Å for its relaxation. PBE0's exact exchange is cut off at 7 Å in both phases. No larger or smaller molecule was tried in the vapour. Its vibrations weren't calculated, so it has no vapour pressure, and the crystal's stability is untested.", "known_errors": ["In a check against measurements, rev-vdW-DF2 met our marks for enthalpies and temperatures, but missed our mark for changes between like compounds. They're mostly halides, carbonyls, cyclopentadienyls and β-diketonates, with no amide or alkoxide. Some vibrations, single points and gases' shapes were redone after its first scores.", "On 69 measured crystals the enthalpy's mean error was 13% in rev-vdW-DF2, 13% in r²SCAN-D4, 19% in r²SCAN+rVV10 and 11% in PBE0-D4, with biases of +8%, +3%, +17% and +3%. Part of that is the measurements', as two of one compound differ by 13% on average, in the 39 that have several. In rev-vdW-DF2 the change between 92 like pairs was off by 14 kJ/mol (81% of its mean size), with the right sign in 40 of the 53 changes of 10 kJ/mol or more.", "On 29, the kelvins at which a measured pressure is reached were off by 8%, 12%, 8% and 12%, in that order of methods, and the pressures by a mean 1.0, 1.6, 1.0 and 1.7 powers of ten. For the 16 metal-organics, hypothetical packings included, log10 of the calculated pressure over the measured one averaged +1.2, +1.9, +0.1 and +2.4, and 9 M(acac)3's entropies of sublimation were 12 to 20% too high, which r²SCAN+rVV10's high enthalpies offset.", "Hypothetical packings were off by 24% in 25 enthalpies and 15% in 6 temperatures, in rev-vdW-DF2. The worst temperature, ZrBr4's, was off by -44%.", "A second DFT program, our DFT code, repeated 44 early crystals' static energies on the same structures. It differed by a mean 1.5% in r²SCAN+rVV10, but was always lower in rev-vdW-DF2: by 4 to 7% for compounds with carbon, and by up to 18% for halides.", "In small crystals, 680 eV (six tested) or finer grids (five) moved the static energies by 0.6% at most. Another 3 Å on the least vacuum and the mesh's least repeat (eleven) moved them by up to 0.3%, or 2% in SbI3. A larger cell for the vibrations moved six crystals' entropies by up to 1.6%, and their lowest optical modes by up to 7%, but in 39 whose first cell had forces of over 0.04 eV/Å it moved the entropy by up to 6%, and in 17 of those a low mode by 10 to 58%. ", "For a random 30 early molecules of over 35 atoms, a longer search of the gas's shapes, from another seed, gained at most 0.6 kJ/mol (0.3% of the static energy). "], "spin": {"net_unpaired_electrons": "1", "about": "The lowest that was found in r²SCAN, for the molecule in its starting shape. It's held in both phases, with the crystal's molecules parallel. The others may differ in a metal's own spin, and so needn't be a ladder of couplings.", "others_in_kJ_per_mol_above_it": {"3": 311}}, "sublimation": [{"change": "CuTi2(OiPr)9Cl, crystal → CuTi2(OiPr)9Cl, gas", "static_energy_kJ_per_mol": {"rev-vdW-DF2": 171.4, "r²SCAN-D4": 146.9, "r²SCAN+rVV10": 176.3, "PBE0-D4": 139.8, "range": "36.5 kJ/mol, 23% of their mean size"}, "enthalpy_at_298_K_kJ_per_mol_guessed_as_2RT_less": {"rev-vdW-DF2": 166.4, "r²SCAN-D4": 142.0, "r²SCAN+rVV10": 171.3, "PBE0-D4": 134.9, "range": "36.4 kJ/mol, 24% of their mean size"}}], "parts_of_the_first_static_energy_kJ_per_mol": {"parting_the_rigid_molecules_in_rev-vdW-DF2": 181.1, "their_relaxing_in_the_gas_in_rev-vdW-DF2": -9.7, "the_D4_term_of_r²SCAN-D4": 104.7, "the_D4_term_of_PBE0-D4": 160.3}, "in_rev-vdW-DF2": {"mean_bonds_Å": {"measured": {"Cu–Cl": 2.172, "Ti–O": 1.978, "Cu–O": 2.08, "Cu to Ti (bridged, and perhaps no bond)": 2.956, "Ti to Ti (bridged, and perhaps no bond)": 3.076}, "relaxed_crystal": {"Cu–Cl": 2.197, "Ti–O": 1.992, "Cu–O": 2.111, "Cu to Ti (bridged, and perhaps no bond)": 2.986, "Ti to Ti (bridged, and perhaps no bond)": 3.06}, "gas": {"Cu–Cl": 2.171, "Ti–O": 1.992, "Cu–O": 2.115, "Cu to Ti (bridged, and perhaps no bond)": 2.97, "Ti to Ti (bridged, and perhaps no bond)": 3.061}}, "crystal": {"density_g_per_cm3": 1.324, "short_contacts_between_molecules_Å": {"C···H": 2.8, "H···H": 2.25, "C···C": 3.44}, "space_group": "P-1", "hall_symbol": "-P 1", "cell_Å_and_degrees": [9.717, 10.07, 21.488, 82.21, 82.669, 61.288], "fractional_sites": "Cu 0.1791 0.1590 0.2685; Ti 0.2922 0.3447 0.1779; Ti 0.3523 0.2954 0.3176; Cl 0.1155 0.9749 0.2773; O 0.1473 0.5221 0.1407; O 0.4333 0.2815 0.1103; O 0.5437 0.2016 0.3471; O 0.2555 0.4396 0.3738; O 0.1805 0.2237 0.1753; O 0.2729 0.1479 0.3498; O 0.3854 0.4219 0.2371; O 0.4190 0.1645 0.2386; O 0.1465 0.3730 0.2687; C 0.0404 0.7921 0.1135; C 0.9714 0.6319 0.0567; C 0.6136 0.3134 0.0301; C 0.4512 0.1930 0.0094; C 0.6916 0.2425 0.4177; C 0.7538 0.9785 0.3954; C 0.2533 0.3949 0.4868; C 0.1500 0.6607 0.4318; C 0.1630 0.0634 0.1060; C 0.9195 0.2907 0.1470; C 0.1446 0.0622 0.4367; C 0.4110 0.8797 0.3880; C 0.4465 0.5956 0.1645; C 0.5028 0.5537 0.2782; C 0.6994 0.0672 0.2081; C 0.5516 0.9274 0.1889; C 0.9731 0.6421 0.2826; C 0.9077 0.4402 0.3380; C 0.0125 0.6543 0.1193; C 0.4565 0.3120 0.0445; C 0.6957 0.1433 0.3689; C 0.2707 0.4937 0.4290; C 0.0941 0.2239 0.1261; C 0.3020 0.0424 0.4047; C 0.3913 0.5636 0.2319; C 0.5668 0.0286 0.2314; C 0.9845 0.4870 0.2790; H 0.0736 0.8068 0.1581; H 0.1351 0.7795 0.0768; H 0.9327 0.8961 0.1003; H 0.9442 0.5368 0.0612; H 0.8676 0.7358 0.0401; H 0.0705 0.6093 0.0209; H 0.6181 0.3976 0.0564; H 0.7106 0.2003 0.0435; H 0.6313 0.3415 0.9794; H 0.3395 0.1895 0.0213; H 0.5484 0.0797 0.0223; H 0.4635 0.2187 0.9581; H 0.6492 0.3610 0.3978; H 0.8109 0.2004 0.4326; H 0.6139 0.2394 0.4593; H 0.7585 0.9084 0.3593; H 0.6752 0.9707 0.4360; H 0.8731 0.9320 0.4108; H 0.3439 0.2755 0.4840; H 0.1368 0.4000 0.4898; H 0.2649 0.4345 0.5303; H 0.1617 0.7287 0.3888; H 0.1662 0.7063 0.4726; H 0.0299 0.6736 0.4368; H 0.2890 0.0187 0.0913; H 0.1019 0.0624 0.0663; H 0.1500 0.9882 0.1458; H 0.8714 0.4089 0.1587; H 0.9021 0.2225 0.1889; H 0.8527 0.2899 0.1094; H 0.0709 0.1798 0.4494; H 0.1615 0.9849 0.4798; H 0.0833 0.0367 0.4040; H 0.5250 0.8680 0.3665; H 0.3565 0.8484 0.3547; H 0.4332 0.7998 0.4306; H 0.3712 0.5952 0.1306; H 0.5686 0.5083 0.1537; H 0.4422 0.7080 0.1589; H 0.4610 0.5359 0.3271; H 0.5109 0.6602 0.2735; H 0.6213 0.4586 0.2686; H 0.6938 0.1544 0.2355; H 0.6892 0.1119 0.1583; H 0.8148 0.9658 0.2133; H 0.4523 0.9053 0.2067; H 0.6604 0.8175 0.1875; H 0.5312 0.9825 0.1407; H 0.8483 0.7293 0.2834; H 0.0365 0.6715 0.2418; H 0.0228 0.6435 0.3255; H 0.9112 0.3305 0.3342; H 0.7835 0.5267 0.3448; H 0.9694 0.4294 0.3795; H 0.9131 0.6719 0.1548; H 0.3593 0.4257 0.0306; H 0.7760 0.1467 0.3279; H 0.3902 0.4835 0.4261; H 0.1100 0.2982 0.0859; H 0.3610 0.0737 0.4367; H 0.2719 0.6562 0.2436; H 0.5897 0.9689 0.2792; H 0.9245 0.4916 0.2375"}, "gas": {"CuTi2(OiPr)9Cl": {"search": "The learned potential OrbMol-v2 relaxed 48 shaken starts, with any groups turned, and no other isomer tried. DFT relaxed the shape that it has in the crystal's start, and the potential's lowest. The second ended lower, by 2.9 kJ/mol.", "ligand_atoms_at_bonding_distance": "Cu has 1 Cl and 4 O; Ti has 6 O (×2)", "dipole_D_in_r²SCAN": 6.33, "structure_Å": "Cu -0.740 1.805 0.614; Ti -0.245 -0.141 -1.582; Ti 0.599 -0.750 1.296; Cl -2.117 3.339 1.295; O 0.963 0.267 -2.878; O -1.432 -1.003 -2.656; O -0.055 -2.049 2.354; O 2.338 -0.829 1.862; O -1.086 1.640 -1.380; O -0.089 0.826 2.278; O 0.789 -1.660 -0.575; O -1.198 -0.479 0.189; O 0.944 0.872 -0.020; C 2.829 -0.257 -4.322; C 1.134 1.512 -4.937; C -2.161 -2.806 -4.069; C -2.636 -0.391 -4.649; C -0.273 -4.409 2.781; C -0.350 -2.714 4.654; C 3.247 -0.539 4.070; C 4.555 -1.691 2.237; C -3.029 2.822 -2.228; C -0.733 3.904 -2.177; C 0.069 2.376 4.126; C -1.906 0.794 3.908; C 1.441 -3.085 -2.417; C 2.094 -3.636 -0.064; C -2.503 -2.541 0.051; C -3.608 -0.262 -0.043; C 3.315 0.971 -0.604; C 2.280 2.676 0.939; C 1.884 0.824 -3.799; C -1.654 -1.368 -4.010; C -0.688 -2.999 3.193; C 3.174 -1.434 2.835; C -1.524 2.610 -2.342; C -0.416 1.005 3.664; C 1.841 -2.510 -1.061; C -2.461 -1.090 0.522; C 2.058 1.763 -0.261; H 3.342 -0.769 -3.495; H 2.268 -1.008 -4.901; H 3.590 0.191 -4.978; H 0.490 2.316 -4.554; H 1.847 1.951 -5.652; H 0.506 0.783 -5.475; H -3.137 -2.886 -3.565; H -2.281 -3.128 -5.115; H -1.456 -3.489 -3.574; H -2.246 0.637 -4.612; H -3.598 -0.417 -4.113; H -2.815 -0.658 -5.702; H -0.518 -4.598 1.726; H -0.796 -5.154 3.399; H 0.813 -4.540 2.916; H -0.677 -1.706 4.946; H 0.738 -2.792 4.814; H -0.852 -3.443 5.309; H 2.246 -0.381 4.497; H 3.669 0.442 3.800; H 3.888 -0.995 4.841; H 4.481 -2.296 1.322; H 5.193 -2.227 2.958; H 5.044 -0.737 1.984; H -3.563 1.870 -2.368; H -3.372 3.529 -3.000; H -3.280 3.226 -1.237; H -1.043 4.644 -2.932; H 0.346 3.720 -2.297; H -0.914 4.327 -1.176; H 1.151 2.478 3.958; H -0.131 2.507 5.202; H -0.456 3.168 3.571; H -2.212 -0.216 3.596; H -2.491 1.533 3.339; H -2.138 0.909 4.979; H 1.212 -2.289 -3.137; H 0.549 -3.721 -2.298; H 2.258 -3.702 -2.827; H 2.321 -3.242 0.935; H 2.943 -4.254 -0.396; H 1.203 -4.279 0.010; H -1.624 -3.092 0.412; H -2.511 -2.584 -1.048; H -3.413 -3.035 0.432; H -3.556 0.777 0.314; H -4.571 -0.694 0.274; H -3.569 -0.262 -1.143; H 3.124 0.272 -1.429; H 3.653 0.397 0.269; H 4.115 1.664 -0.911; H 1.381 3.274 1.161; H 3.110 3.370 0.730; H 2.529 2.079 1.829; H 2.482 1.586 -3.259; H -0.679 -1.301 -4.540; H -1.783 -2.891 3.048; H 2.714 -2.405 3.123; H -1.299 2.180 -3.338; H 0.150 0.228 4.214; H 2.766 -1.906 -1.171; H -2.524 -1.070 1.628; H 1.766 2.379 -1.134"}}}, "run_times": ["r²SCAN single point on a molecule, to choose its spin, in VASP, 2 runs (103 atoms): 237 to 346 s each on 32 vCPUs (AMD EPYC).", "rev-vdW-DF2 relaxation of a crystal and its cell in VASP, 2 runs (206 atoms): 7,555 to 11,004 s each on 32 vCPUs (AMD EPYC, Intel Xeon).", "single points on a crystal, up to r²SCAN+rVV10, in VASP (206 atoms): 1,954 s on 32 vCPUs (Intel Xeon).", "single points on a crystal, up to PBE0, in VASP (206 atoms): 18,813 s on 32 vCPUs (Intel Xeon).", "rev-vdW-DF2 single point on a molecule in its crystal's shape, in VASP (103 atoms): 723 s on 32 vCPUs (AMD EPYC).", "a search of a molecule's shapes, with the learned potential OrbMol-v2 (103 atoms): 872 s on 8 vCPUs (AMD EPYC).", "rev-vdW-DF2 relaxation of a molecule in VASP, 2 runs (103 atoms): 7,874 to 12,892 s each on 32 vCPUs (AMD EPYC, Intel Xeon).", "single points on a molecule, up to r²SCAN+rVV10, in VASP (103 atoms): 2,401 s on 32 vCPUs (Intel Xeon).", "single points on a molecule, up to PBE0, in VASP (103 atoms): 2,265 s on 32 vCPUs (AMD EPYC)."]}